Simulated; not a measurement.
{"formula": "Ba2Rh", "space_group": "C2/m", "property": "Bader charges", "method": {"name": "r²SCAN+rVV10, with Bader's analysis of the density", "program": "our DFT code", "known_error": "In our tests on over 100 crystals, our DFT code's and VASP's mean charges of an element differed by 0.01 e in the median, and by about 0.3 e at most, in perchlorates, where our DFT code's match a calculation with all the electrons."}, "notes": ["Sites are numbered by element in the order of the structure's list, and are given only where an element's atoms differ by 0.05 e or more.", "A Bader charge is not an oxidation state: in a salt it's usually smaller, and in an alloy it also counts how the atoms share the space.", "Our own script averages the atoms' charges, and gives any maximum of the density on a bond between two like atoms of a non-metal or metalloid to those atoms."], "caution": "Some of these results are doubtful; see the notes after them.", "structure": {"cell": {"a": 14.862, "b": 4.275, "c": 9.761, "beta": 131.83}, "sites": [["Ba", "4i", 0.0616, 0, 0.2536], ["Ba", "4i", 0.2989, 0, 0.2111], ["Rh", "4i", 0.4028, 0, 0.982]], "relaxed_in": "r²SCAN+rVV10", "starting_structure": "a calculated one from the Alexandria database"}, "values": {"mean_charges_e": null}, "ground_state": {"method": "r²SCAN+rVV10", "program": "our DFT code", "energy_above_hull_meV_per_atom": 19, "magnetic_order": "ferromagnetic", "kind_of_order_is_decided_in_this_method": false}, "notes_on_the_results": {"notes": ["A run for this analysis departs from the ground state's: a moment differs by 0.15 μB. So one of the two isn't converged, or they are in different states. For that reason its figures, which follow, don't count as the crystal's values.", "Bader charges, in e, as each element's mean: Ba +0.77 and Rh −1.54.", "Where an element's atoms differ, their charges by site are: Ba1 +0.85 and Ba2 +0.69.", "The atoms' regions have mean volumes, in Å³, of: Ba 40.2 and Rh 34.9.", "The remaining notes are on the crystal's structure and ground state.", "The crystal's relaxation moved far from the starting structure.", "The magnetic order is undecided, since no order with opposed spins was tried. DFT often gives a metal weak moments that the real one lacks, so this one's may not be real."]}, "run_times": {"this_property": ["Our DFT code, r²SCAN+rVV10 single point with Bader charges (6 atoms, 375 k-points, spin-polarised): 54 s on 16 vCPUs (AMD EPYC)."]}}